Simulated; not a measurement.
{"formula": "LiPb2NpTe4", "space_group": "P2/m", "property": "band gap", "method": {"name": "HSE06, without phonons or spin–orbit coupling", "program": "dft", "known_error": "We have no test on such magnets, and in our tests on four magnetic dioxides of actinides HSE06 missed the measured gap by 0.3 eV on average."}, "notes": ["The least direct gap is taken within one spin.", "Spin–orbit coupling, which is left out, may narrow or close this gap.", "In our tests on 186 insulators with lead, it took 0.3 eV off the gap in the median, and up to 1.4.", "HSE06 with spin–orbit coupling isn't set up here for magnets.", "Coordinates of k are in the reciprocal axes of the conventional cell.", "The remaining notes are on the crystal's structure and ground state.", "A partly filled 5f shell has several states in r²SCAN, and a calculation can end in one that is up to 0.1 eV per atom above the lowest, with another gap and another ranking of the magnetic orders.", "The ground state's moments on neptunium are the spins alone, without the orbital moments that spin–orbit coupling brings. The real moments on neptunium, and their order, may be quite different, or they may vanish.", "The ground state's two gaps alone don't show whether spin–orbit coupling has inverted the bands.", "r²SCAN+rVV10 can choose the wrong magnetic order, or give one to a crystal that really has none."], "caution": "The crystal's structure or ground state is in some doubt; see the notes after the results.", "structure": {"cell": {"a": 7.736, "b": 4.51, "c": 7.843, "beta": 109.03}, "sites": [["Li", "1a", 0, 0, 0], ["Pb", "1f", 0, 0.5, 0.5], ["Pb", "1g", 0.5, 0, 0.5], ["Np", "1e", 0.5, 0.5, 0], ["Te", "2m", 0.2492, 0, 0.7634], ["Te", "2n", 0.2422, 0.5, 0.2347]], "relaxed_in": "r²SCAN+rVV10", "starting_structure": "a calculated one from the Alexandria database"}, "values": {"band_gap_eV": 1.25, "gap_type": "indirect", "valence_top_at": "zone-boundary point k = (0, 0, 0.5)", "conduction_bottom_at": "Γ", "least_direct_gap_eV": 1.38, "least_direct_gap_at": "zone-boundary point k = (0, 0, 0.5)", "band_gap_with_spin_orbit_eV": null}, "ground_state": {"method": "r²SCAN+rVV10", "program": "dft", "energy_above_hull_meV_per_atom": 44, "band_gap_eV": 0.91, "band_gap_with_spin_orbit_eV": 0.45, "magnetic_order": "ferromagnetic", "kind_of_order_is_decided_in_this_method": false}, "notes_on_the_results": {"notes": ["Both edges belong to the majority spin.", "The remaining notes are on the crystal's structure and ground state.", "The magnetic order is undecided, since the states that were compared may fill their orbitals differently."]}, "run_times": {"this_property": ["HSE06 single point with band energies, 2 runs (8 atoms, 45 k-points, bands at 9 k-points, spin-polarised): 4.9 to 21 min each on 16 vCPUs (Intel Xeon).", "PBEsol+U single point, 2 runs (8 atoms, 12 k-points, spin-polarised): 7 s to 1.8 min each on 4 vCPUs (Intel Xeon).", "PBEsol+U search for the lowest filling of the orbitals (8 atoms, 12 k-points, spin-polarised, light settings): 2.0 min on 4 vCPUs (Intel Xeon).", "Together these used 7.1 vCPU-hours."]}}